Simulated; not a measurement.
{"subject": "A step of wet etching: the Si–Si bond of SiH₂–SiH₂ in the ring SiH₂(SiH₂)₃, attacked in water by HO₂⁻, as an oxidant, with 3 further water molecules", "context": "The cluster is a free molecule that stands for one site of amorphous silicon, with no lattice to hold it. The etchant is met in the SC-1 clean. Clusters and etchants are crossed systematically, so this needn't be a workable etch, and one step's rate isn't a film's etch rate.", "cluster_smiles": "[SiH2]1[SiH2][SiH2:2][SiH2:1]1", "etchant_smiles": "[O-:3][OH:4]", "numbered_atoms": "1 is the centre, 2 leaves it, and 3 or an atom like it attacks, and parts from 4. Protons on N, O, S and halogens are free to move, so the names are of the starting forms.", "total_charge": -1, "method": {"search": "A learned potential (OrbMol-v2), with a correction for the solvent that we fitted to DFT, searched at random for the complexes, intermediates and saddles, with protons passing directly or by way of the other molecules. It kept only paths on which the named etchant breaks the named bond, though a water may bind the centre too, and which leave the cluster's other bonds whole. So an attack by another of the molecules, on another bond or on a capping group may be faster. Most of that search ran on a quicker network that we taught to copy the potential, which then refined the lowest. A further search sought only a 1,2-shift, in which the oxidant's O binds one end of the bond, and the other end moves on to it as the oxidant splits. All structures are closed shells, so no path by way of radicals, or of the solid's own electrons and holes, was searched.", "structures_and_vibrations": "B3LYP-D4 in PySCF, in a C-PCM continuum of water with SMD's radii (but at least 2 Å for metals), then converged the lowest candidates, followed each saddle downhill to both its ends by relaxations in short steps, and gave the vibrations, by differences of its forces. Its basis is def2-SVP on H to F, and def2-TZVP on heavier atoms without the main groups' f functions, with diffuse functions on N, chalcogens and halogens. Every structure, vibration and energy here is from DFT or beyond. ", "energies": "Final energies are single points by PySCF, in the def2-TZVPD basis with density fitting, in SMD's continuum of water at 25 °C, with SMD18's radii for Br and I and at least 2 Å for each metal. Elements past Kr have def2's scalar-relativistic core potentials, and there is no other relativity, no spin–orbit coupling and no counterpoise correction. The second continuum is C-PCM, with 1.2 times the van der Waals radii (1.32 Å for H, and at least 2.4 Å for metals) and no surface tensions. The values in a vacuum are on the same structures. There most ions with two or more negative charges don't bind their last electrons, which only the basis holds in. CCSD(T) is a composite estimate of its basis limit in a vacuum, with ωB97M-V's solvation energy added: Hartree–Fock in quadruple zeta, MP2's correlation extrapolated from triple and quadruple zeta (both by PySCF), and Psi4's DLPNO-CCSD(T) less its local MP2 in triple zeta, with its normal cut-offs, but for a tight one on pairs and looser ones on triples. The bases are jun-cc-pV(n+d)Z for H, B to F and Al to Cl, cc-pwCVnZ for the d block, and aug-cc-pwCVnZ less its highest diffuse shell for the heavier p block, with core potentials from Cu on. The d block's outer cores and the heavier p block's d shells are correlated, and other cores are frozen. On 14 small reactions of ours, the local approximation was 0.014 eV (0.6% of their mean size) from canonical CCSD(T) on average, and at most 0.04 eV (3%), and bound every complex a little too weakly.", "charges_and_bond_orders": "Charges, Wiberg's bond orders (both in intrinsic atomic orbitals) and frontier levels are ωB97M-V's in SMD. Atoms are numbered by their lines in that point's own structure, and angles are in degrees.", "free_energies": "A free energy adds to each method's energy the zero-point and thermal terms of a rigid rotor and harmonic oscillator, with Grimme's free-rotor entropy for soft modes, at 1 mol/L. Each state is the lowest arrangement that was found for it, with no symmetry number or entropy of conformers, so values are for one bond. Changes of conformer and of hydrogen bonds, the moves of protons away from an intermediate's centre or within the reactants' and products' complexes, and a metal's uptake of water are all taken to be fast.", "barriers_and_rates": "The barrier is the largest rise in free energy along the path, from the separate reactants, their complex, or any intermediate that is reached before that rise's top. B3LYP-D4, with estimated thermal terms, judges which minima off the path are so reached. But where such a minimum seemed deep enough to raise the barrier, and its way in lay within about 30 kJ/mol of that top, ωB97M-V at 25 °C settles it for all methods. Every method's barrier is along the path that is lowest by ωB97M-V, which needn't be its own lowest. Rates are Eyring's, with no tunnelling or recrossing. The continuum is that of pure water at 25 °C at every temperature, which is a rough stand-in for a hot or concentrated bath, and its own entropy is counted in the energy. Bringing molecules together costs a gas's entropy here, so a barrier from the separate reactants probably grows too fast with temperature, by roughly 15 kJ/mol in 100 K, and these rates give no reliable activation energy."}, "known_errors": "These calculations missed their check against measurements, in every method. On 31 measured rates of molecules in water, ωB97M-V's barriers are 13 kJ/mol (17%) off on average, which is over a hundredfold in rate. It orders 49 of 53 clearly different pairs of molecules' rates rightly, but its differences are about as far off as the measured ones are large. Against 19 etch rates of Si, Ge and their compounds, each taken as one site's barrier, it's 27 kJ/mol (30%) off, and orders only 16 of 21 clear pairs rightly, so it doesn't predict selectivities. Its 22 activation energies are 30 kJ/mol (51%) too low on average. No molecule tested an oxidation, fluoride's attack on Si, or any bond of Si or Ge but Si–O, and nothing tested HfO₂, ZrO₂, a low-k film or any III–V compound but AlN. For Si–Si and Si–H bonds, ωB97M-V's barriers are 4 kJ/mol (5%) off on average against five etch rates of silicon, in baths with no oxidant. In our oxidations by peroxides, ωB97M-V is on average 14 kJ/mol (about 12% of the barrier) above CCSD(T) at 100 highest saddles whose O–O is over 1.7 Å, by up to 49, but on average level with it at 292 shorter ones. So a barrier with a long O–O is probably too high, and its choice between two mechanisms with unlike O–O lengths is unreliable. The products' complex is the lowest oxidised form that was found, which may lie further steps beyond the last saddle. In our own tests, three new searches in place of the one, with an earlier and less thorough way of following them up, moved 102 barriers by 4 kJ/mol (6%) on average, 13 of them by over 10, and by at most 26. Converging and vibrating the structures again in a triple-zeta basis on every atom moved 21 smaller cases' barriers by 1.2 kJ/mol (1.4%) on average, and by at most 4. The forces leave out the grid's response. Adding it, on a finer grid, moved 34 structures' free energies by 0.3 kJ/mol on average (0.4% of a typical barrier), and by at most 3.", "separate_reactants": {"about": "The zero of every level is the cluster alone at 1 mol/L, and the etchant together with its waters at 1 mol/L, each in the continuum. The etchant's waters are arranged as in a further search, for forms with fewer hydrogen bonds, whose softer vibrations lower the free energy. ", "cluster": {"centre": "Si4", "centre's_charge": 0.22, "centre's_neighbours": [{"atoms": "Si4–Si3", "group": "SiH₂(Si), which leaves", "length_ang": 2.366, "bond_order": 1.0, "charge": 0.22}, {"atoms": "Si4–Si1", "group": "SiH₂(Si)", "length_ang": 2.366, "bond_order": 1.0, "charge": 0.22, "angle_from_the_leaving_atom": 88}, {"atoms": "Si4–H11", "group": "H", "length_ang": 1.489, "bond_order": 0.96, "charge": -0.11, "angle_from_the_leaving_atom": 110}, {"atoms": "Si4–H12", "group": "H", "length_ang": 1.487, "bond_order": 0.96, "charge": -0.1, "angle_from_the_leaving_atom": 119}], "highest_filled_eV": -9.151, "lowest_empty_eV": 0.766}, "etchant_with_its_waters": {"molecules": "HO₂⁻ + 3 H₂O", "highest_filled_eV": -8.871, "imaginary_modes_counted_as_real_per_cm": ["54i"]}}, "mechanism": "oxidation in several steps", "lowest_path_found": [{"point": "the reactants' complex", "molecules": "Si₄H₈ + HO₂⁻ + 3 H₂O", "free_energy_at_25_C_kJ_per_mol": {"ωB97M-V": 30.5, "PBE0-D3(BJ)": 35.6, "r²SCAN-D4": 29.6, "LC-ωPBE-D3(BJ)": 35.9, "CCSD(T)": 35.9, "ωB97M-V in C-PCM": 28.2}, "energy_without_thermal_terms_by_ωB97M-V_kJ_per_mol": -39.3, "centre": "Si4", "centre's_charge": 0.22, "centre's_neighbours": [{"atoms": "Si4–Si3", "group": "SiH₂(Si), which leaves", "length_ang": 2.364, "bond_order": 0.99, "charge": 0.24}, {"atoms": "Si4–Si1", "group": "SiH₂(Si)", "length_ang": 2.366, "bond_order": 0.99, "charge": 0.22, "angle_from_the_leaving_atom": 90}, {"atoms": "Si4–H16", "group": "H", "length_ang": 1.493, "bond_order": 0.95, "charge": -0.12, "angle_from_the_leaving_atom": 113}, {"atoms": "Si4–H17", "group": "H", "length_ang": 1.485, "bond_order": 0.96, "charge": -0.11, "angle_from_the_leaving_atom": 117}]}, {"point": "saddle 1", "what": "Between the two ends of its descents, Si3–O5 forms.", "unstable_mode_per_cm": "76i", "that_mode_mostly_changes": ["Si3–O5"], "free_energy_at_25_C_kJ_per_mol": {"ωB97M-V": 36.4, "PBE0-D3(BJ)": 40.5, "r²SCAN-D4": 35.1, "LC-ωPBE-D3(BJ)": 44.0, "CCSD(T)": 42.6, "ωB97M-V in C-PCM": 31.6}, "energy_without_thermal_terms_by_ωB97M-V_kJ_per_mol": -36.5, "centre": "Si4", "centre's_charge": 0.19, "centre's_neighbours": [{"atoms": "Si4–Si3", "group": "SiH₂(O)(Si), which leaves", "length_ang": 2.363, "bond_order": 0.96, "charge": 0.33}, {"atoms": "Si4–Si1", "group": "SiH₂(Si)", "length_ang": 2.376, "bond_order": 0.99, "charge": 0.2, "angle_from_the_leaving_atom": 88}, {"atoms": "Si4–H16", "group": "H", "length_ang": 1.491, "bond_order": 0.95, "charge": -0.12, "angle_from_the_leaving_atom": 115}, {"atoms": "Si4–H17", "group": "H", "length_ang": 1.488, "bond_order": 0.96, "charge": -0.12, "angle_from_the_leaving_atom": 119}], "other_changing_bonds": [{"atoms": "Si3–O5", "length_ang": 2.183, "bond_order": 0.2}]}, {"point": "intermediate 1", "what": "an intermediate with the bond whole", "molecules": "Si₄H₉O₂⁻ + 3 H₂O", "free_energy_at_25_C_kJ_per_mol": {"ωB97M-V": 15.6, "PBE0-D3(BJ)": 16.8, "r²SCAN-D4": 10.9, "LC-ωPBE-D3(BJ)": 31.7, "CCSD(T)": 20.3, "ωB97M-V in C-PCM": 6.3}, "energy_without_thermal_terms_by_ωB97M-V_kJ_per_mol": -51.9, "centre": "Si4", "centre's_charge": 0.13, "centre's_neighbours": [{"atoms": "Si4–Si3", "group": "SiH₂(O)(Si), which leaves", "length_ang": 2.387, "bond_order": 0.9, "charge": 0.56}, {"atoms": "Si4–Si1", "group": "SiH₂(Si)", "length_ang": 2.345, "bond_order": 1.0, "charge": 0.17, "angle_from_the_leaving_atom": 93}, {"atoms": "Si4–H16", "group": "H", "length_ang": 1.496, "bond_order": 0.94, "charge": -0.13, "angle_from_the_leaving_atom": 121}, {"atoms": "Si4–H17", "group": "H", "length_ang": 1.497, "bond_order": 0.95, "charge": -0.13, "angle_from_the_leaving_atom": 107}]}, {"point": "saddle 2", "what": "Between the two ends of its descents, Si4–Si3 breaks.", "unstable_mode_per_cm": "66i", "that_mode_mostly_changes": ["Si3–Si4"], "free_energy_at_25_C_kJ_per_mol": {"ωB97M-V": 21.8, "PBE0-D3(BJ)": 32.1, "r²SCAN-D4": 28.5, "LC-ωPBE-D3(BJ)": 45.1, "CCSD(T)": 29.0, "ωB97M-V in C-PCM": 16.2}, "energy_without_thermal_terms_by_ωB97M-V_kJ_per_mol": -43.8, "centre": "Si4", "centre's_charge": -0.29, "centre's_neighbours": [{"atoms": "Si4–Si3", "group": "SiH₂(O)(Si), which leaves", "length_ang": 3.193, "bond_order": 0.27, "charge": 0.7}, {"atoms": "Si4–Si1", "group": "SiH₂(Si)", "length_ang": 2.362, "bond_order": 1.03, "charge": 0.18, "angle_from_the_leaving_atom": 78}, {"atoms": "Si4–H16", "group": "H", "length_ang": 1.522, "bond_order": 0.95, "charge": -0.17, "angle_from_the_leaving_atom": 119}, {"atoms": "Si4–H17", "group": "H", "length_ang": 1.522, "bond_order": 0.95, "charge": -0.15, "angle_from_the_leaving_atom": 142}]}, {"point": "intermediate 2", "what": "an intermediate with the bond broken and nothing in its place", "molecules": "Si₄H₉O₂⁻ + 3 H₂O", "free_energy_at_25_C_kJ_per_mol": {"ωB97M-V": 0.1, "PBE0-D3(BJ)": 8.0, "r²SCAN-D4": 3.2, "LC-ωPBE-D3(BJ)": 22.9, "CCSD(T)": 9.8, "ωB97M-V in C-PCM": -10.3}, "energy_without_thermal_terms_by_ωB97M-V_kJ_per_mol": -70.0, "centre": "Si4", "centre's_charge": -0.36, "centre's_neighbours": [{"atoms": "Si4–Si3", "group": "SiH₂(O)(Si), which leaves", "length_ang": 4.333, "bond_order": 0, "charge": 0.81}, {"atoms": "Si4–Si1", "group": "SiH₂(Si)", "length_ang": 2.372, "bond_order": 1.03, "charge": 0.19, "angle_from_the_leaving_atom": 64}, {"atoms": "Si4–H16", "group": "H", "length_ang": 1.526, "bond_order": 0.94, "charge": -0.17, "angle_from_the_leaving_atom": 75}, {"atoms": "Si4–H17", "group": "H", "length_ang": 1.527, "bond_order": 0.95, "charge": -0.16, "angle_from_the_leaving_atom": 158}]}, {"point": "saddle 3", "what": "Between the two ends of its descents, Si4–O5 forms and O5–O6 breaks.", "unstable_mode_per_cm": "498i", "that_mode_mostly_changes": ["O5–O6", "Si4–O5"], "free_energy_at_25_C_kJ_per_mol": {"ωB97M-V": 39.4, "PBE0-D3(BJ)": 41.5, "r²SCAN-D4": 13.1, "LC-ωPBE-D3(BJ)": 72.4, "CCSD(T)": 37.3, "ωB97M-V in C-PCM": 28.9}, "energy_without_thermal_terms_by_ωB97M-V_kJ_per_mol": -19.9, "centre": "Si4", "centre's_charge": -0.28, "centre's_neighbours": [{"atoms": "Si4–Si3", "group": "SiH₂(O)(Si), which leaves", "length_ang": 4.338, "bond_order": 0, "charge": 0.84}, {"atoms": "Si4–Si1", "group": "SiH₂(Si)", "length_ang": 2.361, "bond_order": 1.03, "charge": 0.19, "angle_from_the_leaving_atom": 63}, {"atoms": "Si4–O5", "group": "OH(O)", "length_ang": 2.623, "bond_order": 0.14, "charge": -0.4, "hydrogen_bonds_accepted": 1, "angle_from_the_leaving_atom": 32}, {"atoms": "Si4–H16", "group": "H", "length_ang": 1.531, "bond_order": 0.92, "charge": -0.18, "angle_from_the_leaving_atom": 156}, {"atoms": "Si4–H17", "group": "H", "length_ang": 1.514, "bond_order": 0.95, "charge": -0.17, "angle_from_the_leaving_atom": 72}], "other_changing_bonds": [{"atoms": "O5–O6", "length_ang": 1.602, "bond_order": 0.87}]}, {"point": "the products' complex", "molecules": "Si₄H₉O₂⁻ + 3 H₂O", "free_energy_at_25_C_kJ_per_mol": {"ωB97M-V": -524.6, "PBE0-D3(BJ)": -505.8, "r²SCAN-D4": -521.7, "LC-ωPBE-D3(BJ)": -518.2, "CCSD(T)": -532.0, "ωB97M-V in C-PCM": -531.1}, "energy_without_thermal_terms_by_ωB97M-V_kJ_per_mol": -593.8, "centre": "Si4", "centre's_charge": 0.88, "centre's_neighbours": [{"atoms": "Si4–Si3", "group": "SiH₂(O)(Si), which leaves", "length_ang": 4.317, "bond_order": 0, "charge": 0.87}, {"atoms": "Si4–Si1", "group": "SiH₂(Si)", "length_ang": 2.361, "bond_order": 0.94, "charge": 0.14}, {"atoms": "Si4–O5", "group": "O", "length_ang": 1.619, "bond_order": 0.88, "charge": -1.02, "hydrogen_bonds_accepted": 3}, {"atoms": "Si4–H16", "group": "H", "length_ang": 1.498, "bond_order": 0.88, "charge": -0.2}, {"atoms": "Si4–H17", "group": "H", "length_ang": 1.497, "bond_order": 0.89, "charge": -0.19}], "imaginary_modes_counted_as_real_per_cm": ["3i"]}], "barrier": {"at_25_C_kJ_per_mol": {"ωB97M-V": 40.1, "PBE0-D3(BJ)": 41.5, "r²SCAN-D4": 35.1, "LC-ωPBE-D3(BJ)": 72.4, "CCSD(T)": 42.6, "ωB97M-V in C-PCM": 42.8}, "range_over_the_methods_kJ_per_mol": 37.3, "that_range_as_percent_of_ωB97M-V's_barrier": 93, "by_ωB97M-V_it_runs": "from intermediate 4, a side well that is reached more easily than that top, to saddle 3", "its_parts_by_ωB97M-V_kJ_per_mol": {"energy_in_a_vacuum": 67.8, "the_continuum": -17.0, "zero_point_energy": -7.7, "thermal_enthalpy": 1.6, "minus_T_times_entropy": -4.7}, "the_same_rise_by_the_structures'_B3LYP-D4_kJ_per_mol": 25.4}, "rates": [{"celsius": 25, "barrier_by_ωB97M-V_kJ_per_mol": 40.1, "log10_of_the_rate_per_second_with_1_mol_per_L_of_etchant": {"ωB97M-V": 5.8, "PBE0-D3(BJ)": 5.5, "r²SCAN-D4": 6.6, "LC-ωPBE-D3(BJ)": 0.1, "CCSD(T)": 5.3, "ωB97M-V in C-PCM": 5.3}, "log10_of_the_dilute_rate_constant_from_the_separate_reactants_by_ωB97M-V_L_per_mol_s": 5.9}, {"celsius": 80, "barrier_by_ωB97M-V_kJ_per_mol": 49.5, "log10_of_the_rate_per_second_with_1_mol_per_L_of_etchant": {"ωB97M-V": 5.6, "PBE0-D3(BJ)": 5.2, "r²SCAN-D4": 6.0, "LC-ωPBE-D3(BJ)": 0.7, "CCSD(T)": 4.9, "ωB97M-V in C-PCM": 6.5}}], "another_path": {"mechanism": "oxidation in several steps", "points": ["the reactants' complex", "saddle 1", "intermediate 1", {"point": "saddle 4", "what": "Between the two ends of its descents, Si4–O5 forms, Si4–Si3 breaks, O5–O6 breaks and H24 moves from O9 to O6.", "unstable_mode_per_cm": "404i", "that_mode_mostly_changes": ["O5–O6", "Si4–O5"], "free_energy_at_25_C_kJ_per_mol": {"ωB97M-V": 43.6, "PBE0-D3(BJ)": 36.6, "r²SCAN-D4": 9.5, "LC-ωPBE-D3(BJ)": 70.5, "CCSD(T)": 33.4, "ωB97M-V in C-PCM": 37.3}, "energy_without_thermal_terms_by_ωB97M-V_kJ_per_mol": -20.3, "centre": "Si4", "centre's_charge": 0.09, "centre's_neighbours": [{"atoms": "Si4–Si3", "group": "SiH₂(O)(Si), which leaves", "length_ang": 2.535, "bond_order": 0.63, "charge": 0.57}, {"atoms": "Si4–Si1", "group": "SiH₂(Si)", "length_ang": 2.356, "bond_order": 0.98, "charge": 0.18, "angle_from_the_leaving_atom": 88}, {"atoms": "Si4–O5", "group": "O(O)(Si)", "length_ang": 2.684, "bond_order": 0.14, "charge": -0.55, "hydrogen_bonds_accepted": 2, "angle_from_the_leaving_atom": 40}, {"atoms": "Si4–H16", "group": "H", "length_ang": 1.495, "bond_order": 0.95, "charge": -0.12, "angle_from_the_leaving_atom": 122}, {"atoms": "Si4–H17", "group": "H", "length_ang": 1.496, "bond_order": 0.96, "charge": -0.13, "angle_from_the_leaving_atom": 116}], "other_changing_bonds": [{"atoms": "O5–O6", "length_ang": 1.612, "bond_order": 0.83}]}, "the products' complex"], "barrier_at_25_C_kJ_per_mol": {"ωB97M-V": 44.3, "PBE0-D3(BJ)": 40.5, "r²SCAN-D4": 35.1, "LC-ωPBE-D3(BJ)": 70.5, "CCSD(T)": 42.6, "ωB97M-V in C-PCM": 48.5}}, "a_third_path": {"mechanism": "oxidation in several steps", "points": ["the reactants' complex", {"point": "saddle 5", "what": "Between the two ends of its descents, Si4–O5 forms.", "unstable_mode_per_cm": "75i", "that_mode_mostly_changes": ["Si4–O5"], "free_energy_at_25_C_kJ_per_mol": {"ωB97M-V": 39.0, "PBE0-D3(BJ)": 44.0, "r²SCAN-D4": 37.7, "LC-ωPBE-D3(BJ)": 47.1, "CCSD(T)": 45.0, "ωB97M-V in C-PCM": 33.2}, "energy_without_thermal_terms_by_ωB97M-V_kJ_per_mol": -33.9, "centre": "Si4", "centre's_charge": 0.32, "centre's_neighbours": [{"atoms": "Si4–Si3", "group": "SiH₂(Si), which leaves", "length_ang": 2.353, "bond_order": 0.98, "charge": 0.2}, {"atoms": "Si4–Si1", "group": "SiH₂(Si)", "length_ang": 2.362, "bond_order": 0.97, "charge": 0.2, "angle_from_the_leaving_atom": 92}, {"atoms": "Si4–O5", "group": "O(O)", "length_ang": 2.237, "bond_order": 0.18, "charge": -0.54, "hydrogen_bonds_accepted": 2, "angle_from_the_leaving_atom": 82}, {"atoms": "Si4–H16", "group": "H", "length_ang": 1.487, "bond_order": 0.93, "charge": -0.13, "angle_from_the_leaving_atom": 129}, {"atoms": "Si4–H17", "group": "H", "length_ang": 1.535, "bond_order": 0.83, "charge": -0.23, "angle_from_the_leaving_atom": 99}]}, {"point": "intermediate 3", "what": "an adduct", "molecules": "Si₄H₉O₂⁻ + 3 H₂O", "free_energy_at_25_C_kJ_per_mol": {"ωB97M-V": 16.7, "PBE0-D3(BJ)": 17.9, "r²SCAN-D4": 12.0, "LC-ωPBE-D3(BJ)": 32.8, "CCSD(T)": 21.2, "ωB97M-V in C-PCM": 7.5}, "energy_without_thermal_terms_by_ωB97M-V_kJ_per_mol": -51.9, "centre": "Si4", "centre's_charge": 0.56, "centre's_neighbours": [{"atoms": "Si4–Si3", "group": "SiH₂(Si), which leaves", "length_ang": 2.592, "bond_order": 0.68, "charge": -0.02}, {"atoms": "Si4–Si1", "group": "SiH₂(Si)", "length_ang": 2.389, "bond_order": 0.9, "charge": 0.13, "angle_from_the_leaving_atom": 79}, {"atoms": "Si4–O5", "group": "O(O)", "length_ang": 1.841, "bond_order": 0.43, "charge": -0.56, "hydrogen_bonds_accepted": 1, "angle_from_the_leaving_atom": 168}, {"atoms": "Si4–H16", "group": "H", "length_ang": 1.494, "bond_order": 0.9, "charge": -0.18, "angle_from_the_leaving_atom": 89}, {"atoms": "Si4–H17", "group": "H", "length_ang": 1.494, "bond_order": 0.89, "charge": -0.18, "angle_from_the_leaving_atom": 96}]}, {"point": "saddle 6", "what": "Between the two ends of its descents, Si4–Si3 breaks.", "unstable_mode_per_cm": "76i", "that_mode_mostly_changes": ["Si3–Si4"], "free_energy_at_25_C_kJ_per_mol": {"ωB97M-V": 20.2, "PBE0-D3(BJ)": 25.9, "r²SCAN-D4": 21.9, "LC-ωPBE-D3(BJ)": 42.3, "CCSD(T)": 27.3, "ωB97M-V in C-PCM": 9.0}, "energy_without_thermal_terms_by_ωB97M-V_kJ_per_mol": -48.3, "centre": "Si4", "centre's_charge": 0.68, "centre's_neighbours": [{"atoms": "Si4–Si3", "group": "SiH₂(Si), which leaves", "length_ang": 3.014, "bond_order": 0.36, "charge": -0.23}, {"atoms": "Si4–Si1", "group": "SiH₂(Si)", "length_ang": 2.361, "bond_order": 0.95, "charge": 0.16, "angle_from_the_leaving_atom": 74}, {"atoms": "Si4–O5", "group": "O(O)", "length_ang": 1.767, "bond_order": 0.54, "charge": -0.55, "hydrogen_bonds_accepted": 1, "angle_from_the_leaving_atom": 170}, {"atoms": "Si4–H16", "group": "H", "length_ang": 1.482, "bond_order": 0.91, "charge": -0.17, "angle_from_the_leaving_atom": 87}, {"atoms": "Si4–H17", "group": "H", "length_ang": 1.483, "bond_order": 0.92, "charge": -0.17, "angle_from_the_leaving_atom": 83}]}, {"point": "intermediate 4", "what": "an intermediate with the bond broken and a new group on the centre", "molecules": "Si₄H₉O₂⁻ + 3 H₂O", "free_energy_at_25_C_kJ_per_mol": {"ωB97M-V": -0.7, "PBE0-D3(BJ)": 8.3, "r²SCAN-D4": 3.6, "LC-ωPBE-D3(BJ)": 22.4, "CCSD(T)": 9.2, "ωB97M-V in C-PCM": -11.2}, "energy_without_thermal_terms_by_ωB97M-V_kJ_per_mol": -70.7, "centre": "Si4", "centre's_charge": 0.81, "centre's_neighbours": [{"atoms": "Si4–Si3", "group": "SiH₂(Si), which leaves", "length_ang": 4.059, "bond_order": 0, "charge": -0.35}, {"atoms": "Si4–Si1", "group": "SiH₂(Si)", "length_ang": 2.345, "bond_order": 0.98, "charge": 0.17, "angle_from_the_leaving_atom": 68}, {"atoms": "Si4–O5", "group": "O(O)", "length_ang": 1.702, "bond_order": 0.68, "charge": -0.54, "hydrogen_bonds_accepted": 1, "angle_from_the_leaving_atom": 80}, {"atoms": "Si4–H16", "group": "H", "length_ang": 1.487, "bond_order": 0.92, "charge": -0.15, "angle_from_the_leaving_atom": 168}, {"atoms": "Si4–H17", "group": "H", "length_ang": 1.484, "bond_order": 0.92, "charge": -0.16, "angle_from_the_leaving_atom": 61}], "imaginary_modes_counted_as_real_per_cm": ["28i"]}, {"point": "saddle 7", "what": "Between the two ends of its descents, Si3–O6 forms and O5–O6 breaks.", "unstable_mode_per_cm": "503i", "that_mode_mostly_changes": ["O5–O6", "Si3–O6"], "free_energy_at_25_C_kJ_per_mol": {"ωB97M-V": 45.2, "PBE0-D3(BJ)": 49.3, "r²SCAN-D4": 24.1, "LC-ωPBE-D3(BJ)": 78.9, "CCSD(T)": 43.0, "ωB97M-V in C-PCM": 39.3}, "energy_without_thermal_terms_by_ωB97M-V_kJ_per_mol": -10.3, "centre": "Si4", "centre's_charge": 0.83, "centre's_neighbours": [{"atoms": "Si4–Si3", "group": "SiH₂(Si), which leaves", "length_ang": 4.616, "bond_order": 0, "charge": -0.31}, {"atoms": "Si4–Si1", "group": "SiH₂(Si)", "length_ang": 2.349, "bond_order": 0.97, "charge": 0.17, "angle_from_the_leaving_atom": 57}, {"atoms": "Si4–O5", "group": "O(O)", "length_ang": 1.696, "bond_order": 0.7, "charge": -0.59, "hydrogen_bonds_accepted": 1, "angle_from_the_leaving_atom": 67}, {"atoms": "Si4–H16", "group": "H", "length_ang": 1.489, "bond_order": 0.92, "charge": -0.14, "angle_from_the_leaving_atom": 160}, {"atoms": "Si4–H17", "group": "H", "length_ang": 1.491, "bond_order": 0.91, "charge": -0.17, "angle_from_the_leaving_atom": 93}], "other_changing_bonds": [{"atoms": "Si3–O6", "length_ang": 2.739, "bond_order": 0.14}, {"atoms": "O5–O6", "length_ang": 1.593, "bond_order": 0.87}], "other_imaginary_modes_counted_as_real_per_cm": ["4i"]}, "the products' complex"], "barrier_at_25_C_kJ_per_mol": {"ωB97M-V": 45.8, "PBE0-D3(BJ)": 49.3, "r²SCAN-D4": 37.7, "LC-ωPBE-D3(BJ)": 78.9, "CCSD(T)": 45.0, "ωB97M-V in C-PCM": 50.5}}, "net_reaction": {"about": "That bond's reaction with the neutral reagent, between separate molecules in the continuum with no explicit water, each at 1 mol/L but for water, which is pure. The path's own products may differ from these, as by taking up water. Against eight measured equilibria, ωB97M-V's net reactions are 28 kJ/mol (109%) too favourable for the four in which HF replaces a borate's OH, and 6 (47%) off on average for the rest.", "smiles": "OO + [SiH2]1[SiH2][SiH2][SiH2]1 >> O + O1[SiH2][SiH2][SiH2][SiH2]1", "free_energy_at_25_C_kJ_per_mol": {"ωB97M-V": -518.7, "PBE0-D3(BJ)": -493.6, "r²SCAN-D4": -507.1, "LC-ωPBE-D3(BJ)": -512.4, "CCSD(T)": -527.1, "ωB97M-V in C-PCM": -520.2}, "energy_without_thermal_terms_by_ωB97M-V_kJ_per_mol": -536.5}, "other_saddles_or_held_points": {"about": "These are the structures' own B3LYP-D4 energies, with no thermal terms, above the reactants' complex. None is on the paths above.", "list": [{"between": ["the products' complex", "intermediate 3"], "is_a_saddle": true, "energy_kJ_per_mol": 17.0, "changing_bonds_ang": ["Si–Si 2.49", "Si–O 2.61", "O–O 1.62"]}]}, "starts_in_the_search": 14543, "series": ["SiH₂ in a ring of SiH₂, in which what changes is the ring's size", "SiH₂–SiH₂ in the ring SiH₂(SiH₂)₃ with each etchant"], "structures_ang": {"the separate cluster": ["Si 0.739 1.471 -0.174", "Si 0.444 -0.444 -1.532", "Si -1.126 -1.212 0.062", "Si -0.057 0.184 1.644", "H -0.252 2.521 -0.538", "H 2.087 2.092 -0.084", "H 0.014 -0.269 -2.944", "H 1.668 -1.291 -1.502", "H -1.225 -2.670 0.334", "H -2.483 -0.688 -0.255", "H 1.068 -0.540 2.298", "H -0.877 0.846 2.693"], "the reactants' complex": ["Si 2.261 0.554 -0.823", "Si 2.385 -1.316 0.611", "Si 0.586 -2.323 -0.536", "Si 0.401 -0.415 -1.918", "O -0.291 0.066 0.928", "O -0.370 -0.197 2.365", "O -3.197 2.210 -0.201", "O -0.645 2.635 0.860", "O -2.784 -0.504 0.371", "H 3.450 0.677 -1.719", "H 2.063 1.882 -0.185", "H 3.673 -2.067 0.517", "H 2.192 -1.045 2.065", "H 1.044 -3.518 -1.315", "H -0.594 -2.769 0.247", "H 0.668 -0.698 -3.360", "H -0.871 0.348 -1.853", "H 0.538 -0.470 2.584", "H -2.310 2.489 0.123", "H -3.173 1.235 -0.066", "H -0.453 1.633 0.873", "H 0.037 3.014 0.287", "H -2.807 -1.089 -0.400", "H -1.799 -0.331 0.544"], "saddle 1": ["Si 2.443 0.521 -1.139", "Si 2.434 -0.963 0.714", "Si 0.533 -1.983 -0.221", "Si 0.381 -0.357 -1.929", "O -0.532 -0.424 0.875", "O -0.632 -0.732 2.296", "O -3.070 2.337 0.071", "O -0.422 2.236 1.018", "O -3.092 -0.481 0.137", "H 3.595 0.334 -2.067", "H 2.395 1.968 -0.779", "H 3.681 -1.770 0.858", "H 2.233 -0.245 2.008", "H 1.266 -3.039 -1.072", "H -0.470 -2.876 0.418", "H 0.447 -0.887 -3.321", "H -0.717 0.646 -1.888", "H 0.254 -0.501 2.630", "H -2.141 2.429 0.380", "H -3.190 1.362 0.036", "H -0.400 1.240 0.924", "H 0.248 2.568 0.402", "H -3.120 -0.881 -0.745", "H -2.124 -0.500 0.396"], "intermediate 1": ["Si 2.379 2.924 0.972", "Si 2.845 0.733 1.711", "Si 0.365 0.145 1.222", "Si 0.738 1.900 -0.353", "O -2.163 -0.963 1.385", "O -1.387 0.051 0.667", "O -1.599 -3.230 -0.024", "O -1.733 -2.372 -2.619", "O -2.463 0.102 -1.787", "H 1.732 3.766 2.022", "H 3.372 3.787 0.266", "H 3.495 0.724 3.069", "H 3.944 0.246 0.801", "H 0.596 -1.317 1.023", "H 0.029 0.523 2.628", "H -0.406 2.664 -0.940", "H 1.457 1.286 -1.513", "H -2.039 0.131 -0.885", "H -1.595 -2.971 -0.981", "H -0.675 -3.444 0.179", "H -0.864 -2.330 -3.046", "H -1.964 -1.429 -2.408", "H -1.960 -1.793 0.874", "H -2.103 0.865 -2.262"], "saddle 2": ["Si 3.481 1.111 -0.262", "Si 1.631 0.239 0.865", "Si 0.244 -0.212 -0.981", "Si 3.283 -0.596 -1.881", "O -1.664 1.340 -0.032", "O -1.424 -0.033 -0.439", "O -2.321 -1.623 1.675", "O -3.643 -0.784 -1.923", "O -2.013 0.952 2.619", "H 3.045 2.445 -0.786", "H 4.658 1.395 0.621", "H 1.987 -1.085 1.456", "H 0.914 0.996 1.935", "H 0.321 0.773 -2.085", "H 0.062 -1.611 -1.433", "H 4.130 -1.651 -1.184", "H 4.268 -0.192 -2.969", "H -1.774 1.252 0.958", "H -3.240 -1.901 1.540", "H -2.166 -0.015 2.500", "H -2.063 -1.178 0.837", "H -3.732 -0.141 -2.642", "H -2.841 -0.496 -1.432", "H -1.144 1.016 3.045"], "intermediate 2": ["Si 1.621 1.471 -1.448", "Si 2.649 -0.219 -0.174", "Si 1.118 -1.718 0.783", "Si -0.221 0.574 -2.642", "O 0.154 -0.767 1.815", "O -0.802 -1.608 2.523", "O -2.913 -1.416 0.955", "O -0.774 1.845 1.718", "O -2.566 0.974 -0.241", "H 2.767 2.118 -2.172", "H 1.216 2.512 -0.446", "H 3.483 -1.091 -1.055", "H 3.541 0.256 0.923", "H 0.235 -2.376 -0.214", "H 1.750 -2.779 1.610", "H 0.560 -0.594 -3.237", "H -0.124 1.496 -3.856", "H -1.621 -1.533 1.937", "H -2.821 -0.549 0.469", "H -2.851 -2.098 0.268", "H -0.090 2.377 1.282", "H -0.380 0.947 1.788", "H -1.963 0.796 -1.015", "H -1.969 1.382 0.429"], "saddle 3": ["Si -1.857 1.380 1.242", "Si -2.309 -0.930 1.110", "Si -1.924 -1.757 -1.054", "Si 0.044 1.970 -0.028", "O 0.276 -0.515 -0.833", "O -0.269 -1.940 -1.321", "O 3.122 0.908 0.933", "O 1.842 0.144 -3.022", "O 1.839 -1.493 1.128", "H -1.663 1.670 2.700", "H -3.160 2.045 0.908", "H -3.706 -1.273 1.512", "H -1.407 -1.701 2.017", "H -2.447 -3.130 -1.300", "H -2.507 -0.853 -2.085", "H 0.118 3.443 0.381", "H -0.617 2.158 -1.377", "H 2.130 1.062 -2.910", "H 3.265 1.405 1.754", "H 2.377 -2.223 0.784", "H 2.245 1.240 0.589", "H 1.306 -0.043 -2.217", "H 2.448 -0.716 1.170", "H 0.852 -0.853 -0.083"], "the products' complex": ["Si 1.598 1.517 1.762", "Si 0.924 -0.465 2.834", "Si -0.880 -1.431 1.669", "Si 1.826 1.098 -0.550", "O 0.479 0.389 -1.104", "O -0.489 -1.652 0.077", "O -2.010 -2.104 -2.248", "O -1.815 1.729 -0.681", "O -0.349 -0.207 -3.527", "H 0.543 2.545 2.000", "H 2.855 2.029 2.386", "H 0.535 -0.220 4.253", "H 2.064 -1.427 2.844", "H -2.078 -0.550 1.808", "H -1.242 -2.765 2.217", "H 3.047 0.250 -0.736", "H 2.121 2.386 -1.255", "H -0.072 -0.842 -0.404", "H -1.577 -2.040 -1.369", "H -1.502 -1.460 -2.789", "H -2.196 1.347 0.123", "H -0.961 1.233 -0.819", "H -0.840 0.561 -3.854", "H 0.018 0.078 -2.636"], "saddle 4": ["Si 2.934 -0.156 -1.812", "Si 3.150 -0.879 0.410", "Si 0.791 -1.353 0.544", "Si 0.734 0.455 -1.231", "O -0.786 -0.562 0.733", "O -1.775 -1.161 1.856", "O -3.571 2.014 0.168", "O -1.204 1.982 1.728", "O -2.967 -0.507 -0.986", "H 2.964 -1.294 -2.775", "H 3.847 0.907 -2.316", "H 4.179 -1.912 0.749", "H 3.500 0.329 1.222", "H 0.673 -2.529 -0.378", "H 0.679 -1.972 1.930", "H -0.283 0.444 -2.326", "H 0.777 1.861 -0.722", "H -1.115 -1.621 2.410", "H -2.772 2.092 0.734", "H -3.439 1.155 -0.290", "H -0.953 1.097 1.375", "H -0.546 2.590 1.358", "H -2.686 -0.405 -1.907", "H -2.129 -0.578 -0.473"], "saddle 5": ["Si -1.239 -1.523 0.766", "Si 0.814 -1.965 1.875", "Si 1.051 0.324 2.453", "Si -1.139 0.660 1.663", "O -0.057 0.956 -0.272", "O 0.571 2.268 -0.358", "O -0.101 -0.461 -3.806", "O 1.663 -0.550 -1.615", "O -1.860 1.070 -2.218", "H -1.152 -1.690 -0.709", "H -2.370 -2.368 1.245", "H 1.902 -2.569 1.056", "H 0.639 -2.828 3.079", "H 2.136 1.007 1.688", "H 1.334 0.559 3.899", "H -1.795 1.932 1.260", "H -1.909 0.386 2.962", "H 1.332 2.183 0.245", "H -0.782 0.087 -3.355", "H 0.598 -0.546 -3.119", "H 1.036 0.016 -1.072", "H 2.460 -0.010 -1.723", "H -1.201 1.063 -1.460", "H -1.928 1.999 -2.484"], "intermediate 3": ["Si 1.527 1.377 -0.522", "Si 2.729 2.711 0.986", "Si 0.915 2.323 2.444", "Si 0.528 0.075 1.214", "O 0.466 -1.358 0.059", "O -0.104 -2.563 0.668", "O -0.173 -1.568 -2.534", "O -2.777 -2.171 0.308", "O -2.875 -1.495 -2.337", "H 2.176 0.722 -1.699", "H 0.445 2.247 -1.082", "H 3.974 2.003 1.410", "H 3.133 4.067 0.512", "H -0.019 3.482 2.210", "H 1.307 2.483 3.889", "H 1.432 -0.595 2.197", "H -0.922 -0.031 1.554", "H -1.082 -2.423 0.545", "H 0.099 -1.445 -1.582", "H 0.242 -0.835 -3.014", "H -2.880 -1.915 -0.645", "H -3.010 -1.373 0.806", "H -1.895 -1.513 -2.498", "H -3.237 -2.205 -2.888"], "saddle 6": ["Si 1.477 1.474 -0.659", "Si 2.601 3.084 0.609", "Si 0.677 3.250 1.964", "Si 0.384 0.371 1.120", "O 0.402 -1.238 0.389", "O -0.192 -2.234 1.275", "O 0.016 -1.964 -2.202", "O -2.772 -2.185 0.538", "O -2.624 -2.606 -2.151", "H 2.191 0.544 -1.585", "H 0.411 2.138 -1.468", "H 3.720 2.371 1.300", "H 3.244 4.171 -0.196", "H -0.081 4.318 1.195", "H 1.089 4.062 3.180", "H -1.068 0.529 1.374", "H 1.161 0.129 2.359", "H -1.155 -2.214 1.003", "H 0.193 -1.711 -1.261", "H 0.639 -2.681 -2.393", "H -3.130 -1.293 0.665", "H -1.649 -2.441 -2.242", "H -2.745 -3.543 -2.368", "H -2.787 -2.332 -0.443"], "intermediate 4": ["Si -1.036 -2.341 -1.230", "Si 0.084 -2.328 0.843", "Si 2.144 -1.173 0.618", "Si -0.482 -0.369 -2.371", "O -0.901 0.862 -1.273", "O -0.338 2.138 -1.691", "O -1.861 1.095 1.314", "O 1.623 2.150 0.064", "O 0.097 2.746 2.308", "H -2.521 -2.471 -1.166", "H -0.541 -3.440 -2.110", "H -0.866 -1.627 1.770", "H 0.039 -3.752 1.320", "H 2.723 -2.140 -0.412", "H 2.828 -1.783 1.840", "H -1.199 -0.115 -3.649", "H 0.976 -0.284 -2.639", "H 0.446 2.204 -1.051", "H -1.550 0.979 0.388", "H -1.749 0.218 1.716", "H 1.154 2.416 0.892", "H 1.837 1.185 0.207", "H -0.659 2.182 2.007", "H -0.249 3.651 2.306"], "saddle 7": ["Si 0.640 -1.330 2.861", "Si 2.605 -0.774 1.685", "Si 2.295 -1.160 -0.622", "Si -1.168 0.013 2.195", "O -1.685 -0.398 0.633", "O -0.386 -0.960 -0.099", "O -2.941 0.670 -3.561", "O 0.880 1.995 -1.923", "O -1.833 1.750 -1.242", "H 0.259 -2.756 2.640", "H 0.785 -1.155 4.339", "H 2.826 0.678 1.981", "H 3.718 -1.474 2.408", "H 2.363 -2.674 -0.619", "H 3.689 -0.859 -1.151", "H -2.399 -0.118 3.021", "H -0.768 1.449 2.199", "H 0.009 -0.168 -0.521", "H -2.281 0.603 -4.269", "H -3.643 1.224 -3.938", "H 1.269 1.121 -1.718", "H -0.069 1.903 -1.672", "H -2.239 1.375 -2.056", "H -1.924 1.044 -0.571"]}, "run_times": ["search by a learned potential (OrbMol-v2) plus a model of solvation, 3 runs (24 atoms): 273 to 477 s each on 32 vCPUs (AMD EPYC, Intel Xeon).", "convergence of saddles, with the descents to their ends, by B3LYP-D4 in C-PCM water, in PySCF, 8 runs (24 atoms): 378 to 961 s each on 8 vCPUs (AMD EPYC, Intel Xeon).", "relaxation of the lowest candidates by B3LYP-D4 in C-PCM water, in PySCF, 7 runs (24 atoms): 40 to 524 s each on 8 vCPUs (AMD EPYC, Intel Xeon).", "vibrations by B3LYP-D4 in C-PCM water, in PySCF, 14 runs (13 to 24 atoms): 96 to 858 s each on 16 vCPUs (AMD EPYC, Intel Xeon).", "def2-TZVPD single points in PySCF, in four functionals in SMD water, and in ωB97M-V also in C-PCM and a vacuum, 20 runs (3 to 24 atoms): 18 to 932 s each on 4 vCPUs (AMD EPYC, Intel Xeon).", "search by a learned potential (OrbMol-v2) plus a model of solvation, 4 runs (12 to 13 atoms): 18 to 329 s each on 16 vCPUs (AMD EPYC).", "relaxation of the lowest candidates by B3LYP-D4 in C-PCM water, in PySCF, 6 runs (3 to 13 atoms): 17 to 139 s each on 4 vCPUs (AMD EPYC, Intel Xeon).", "vibrations by B3LYP-D4 in C-PCM water, in PySCF, 5 runs (3 to 12 atoms): 7 to 185 s each on 4 vCPUs (AMD EPYC).", "search by a learned potential (OrbMol-v2) plus a model of solvation, with no result as it stopped with an error: 42 s on 16 vCPUs (Intel Xeon).", "search by a learned potential (OrbMol-v2) plus a model of solvation, 2 runs (3 to 4 atoms): 10 to 60 s each on 4 vCPUs (AMD EPYC)."]}